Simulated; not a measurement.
{"formula": "Ti9O17", "space_group": "P-1", "property": "a calculation that gave no result", "of": {"calculation": "the dielectric response"}, "method": {"name": "the dielectric response, for the crystal as relaxed in r²SCAN+U (U = 1.4 eV on Ti)", "program": "dft"}, "notes": ["Perturbation theory here doesn't take r²SCAN+U with spin. So this calculation moves atoms for the vibrations and the Born charges, and takes the electronic permittivity from HSE06, or failing that from PBEsol. It also repeats the whole in PBEsol, for comparison.", "The remaining notes are on the crystal's structure and ground state.", "r²SCAN+U can choose the wrong magnetic order, or give one to a crystal that really has none.", "A U can give moments to a compound with one d electron that really has none, as it does the metal SrVO₃, and VO₂, whose ions really pair."], "structure": {"cell": {"a": 5.552, "b": 7.138, "c": 14.78, "alpha": 96.51, "beta": 90.69, "gamma": 108.36}, "sites": [["Ti", "1a", 0, 0, 0], ["Ti", "1c", 0, 0.5, 0], ["Ti", "2i", 0.1576, 0.399, 0.7749], ["Ti", "2i", 0.1652, 0.9017, 0.7738], ["Ti", "2i", 0.252, 0.4093, 0.3385], ["Ti", "2i", 0.2609, 0.9103, 0.3436], ["Ti", "2i", 0.2964, 0.3107, 0.5418], ["Ti", "2i", 0.3032, 0.8104, 0.5451], ["Ti", "2i", 0.4192, 0.8027, 0.1174], ["Ti", "2i", 0.4274, 0.3, 0.1101], ["O", "2i", 0.0384, 0.8224, 0.4543], ["O", "2i", 0.0416, 0.1144, 0.7281], ["O", "2i", 0.0503, 0.6304, 0.1252], ["O", "2i", 0.0944, 0.7578, 0.6432], ["O", "2i", 0.1294, 0.2881, 0.0368], ["O", "2i", 0.1412, 0.6156, 0.3065], ["O", "2i", 0.1985, 0.2629, 0.2241], ["O", "2i", 0.2111, 0.0278, 0.8933], ["O", "2i", 0.2851, 0.686, 0.8049], ["O", "2i", 0.2948, 0.0157, 0.0788], ["O", "2i", 0.2924, 0.5317, 0.4772], ["O", "2i", 0.3481, 0.1882, 0.4051], ["O", "2i", 0.351, 0.6625, 0.987], ["O", "2i", 0.384, 0.449, 0.658], ["O", "2i", 0.4663, 0.1131, 0.5694], ["O", "2i", 0.4576, 0.413, 0.8439], ["O", "2i", 0.4885, 0.9487, 0.2495]], "relaxed_in": "r²SCAN+U (U = 1.4 eV on Ti)", "starting_structure": "a measured one from the Crystallography Open Database"}, "ground_state": {"method": "r²SCAN+U", "program": "dft", "energy_above_hull_meV_per_atom": 5, "magnetic_order": "antiferromagnetic"}, "notes_on_the_results": {"notes": ["It was stopped before it finished."]}, "run_times": {"this_calculation": ["r²SCAN+U finite-difference Γ-point phonons with their ground state, unfinished (52 atoms, 80 k-points, spin-polarised): 17 h on 16 vCPUs (AMD EPYC)."]}}